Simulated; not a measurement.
{"formula": "Ir2HfSn", "space_group": "P6_3/mmc", "property": "electric field gradients and quadrupole couplings", "method": {"name": "r²SCAN", "program": "dft", "known_error": "These runs use's own PAW data, which differ from the ground state's."}, "notes": ["The gradients are for atoms at rest. Vzz is the tensor's principal value of largest size. A coupling is the size of eQVzz/h, for the isotope's tabulated quadrupole moment Q (Stone, IAEA, INDC(NDS)-0833, 2021).", "Spin–orbit coupling is left out, which can move the gradients at and beside Hf, Ir and Sn. In our tests it moved some heavy elements' by next to nothing, and Bi's in Bi₂Se₃ by over half."], "caution": "Some of these results are doubtful; see the notes after them.", "structure": {"cell": {"a": 4.377, "c": 8.693}, "sites": [["Hf", "2c", "1/3", "2/3", 0.25], ["Ir", "4f", "1/3", "2/3", 0.5967], ["Sn", "2a", 0, 0, 0]], "relaxed_in": "r²SCAN", "starting_structure": "a guess, made by putting other elements into a known structure and scaling its cell"}, "values": {"sites": {"Hf": {"Vzz_1e21_V_per_m2": -6.08, "asymmetry": 0.0, "isotope": "177Hf", "quadrupole_coupling_size_MHz": 495, "highest_NQR_line_MHz": 106}, "Ir": {"Vzz_1e21_V_per_m2": -24.8, "asymmetry": 0.0, "Vzz_axis": "along c (towards a neighbouring Ir)", "isotope": "191Ir", "quadrupole_coupling_size_MHz": 490, "highest_NQR_line_MHz": 245}, "Sn": {"Vzz_1e21_V_per_m2": 15.8, "asymmetry": 0.0}}}, "ground_state": {"method": "r²SCAN", "program": "dft", "energy_above_hull_meV_per_atom": 139, "magnetic_order": "none"}, "notes_on_the_results": {"notes": ["By Löwdin's projections in the DFT code, Ir's d orbitals hold 8.12 electrons, and dxy + dx²−y² − (dxz + dyz)/2 − dz² is −0.06, with z along the axis of Vzz. These counts move charge from anions to cations, so they compare only between sites with like neighbours, and to about 0.03 electron. A positive imbalance makes Vzz more positive, but uneven p orbitals, which aren't counted, often outweigh it.", "The gradient at Ir is less sure than the known error says.", "At Hf and Sn, a coarser mesh of k-points may change the gradient by up to a quarter, or by 0.04 × 10²¹ V/m² where it is small."]}, "run_times": {"this_property": ["r²SCAN single point with electric field gradients (8 atoms, 3,610 k-points): 47 s on 4 vCPUs (Intel Xeon).", "r²SCAN single point with electric field gradients on a coarser k-mesh as a check (8 atoms, 1,800 k-points): 19 s on 4 vCPUs (Intel Xeon).", "r²SCAN single point (8 atoms, 726 k-points): 22 s on 4 vCPUs (AMD EPYC).", "Together these used 5.9 vCPU-minutes."]}}